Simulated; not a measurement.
{"formula": "Ag2S3", "space_group": "Fdd2", "property": "refractive index and optical absorption", "method": {"name": "r²SCAN+rVV10 by independent particles, moved to HSE06's gap, without excitons, local fields, phonons or spin–orbit coupling", "program": "dft", "known_error": "In our tests on 54 crystals with direct gaps over 1.2 eV, it missed the refractive index measured below the gap by 3% on average, while Abbe numbers were about a quarter too high, and absorption near the edge was often only half the measured."}, "notes": ["Local fields, which are strong in a molecule or a molecular ion, would lower the index most along its bonds, and can halve the birefringence.", "The onsets share the error of HSE06's gap. In our tests on 80 compounds of Cu or Ag, HSE06 missed the measured gap by 0.35 eV on average, and was usually too narrow.", "The remaining notes are on the crystal's structure and ground state.", "r²SCAN+rVV10 puts Cu's and Ag's filled d levels too high, so such a compound's gap is typically 0.6 to 1.1 eV too narrow, and can close."], "caution": "Some of these results are doubtful; see the notes after them.", "values": {"refractive_index_at_long_wavelengths": 2.59, "electronic_permittivity": 6.71, "refractive_index_at_589_nm": 2.88, "refractive_index_at_589_nm_by_polarisation": {"along a": 3.15, "along b": 2.87, "along c": 2.62}, "birefringence_at_long_wavelengths": 0.401, "birefringence_at_589_nm": 0.525, "abbe_number": null, "onset_of_direct_absorption_at_1_per_μm_eV": 1.78, "onset_above_band_gap_eV": 0.06, "onset_of_direct_absorption_at_10_per_μm_eV": 2.7, "direct_absorption_at_589_nm_per_μm": 3.6, "efficiency_of_an_ideal_solar_cell_0.5_μm_thick_by_direct_absorption_percent": 25.7}, "structure": {"cell": {"a": 12.162, "b": 16.744, "c": 4.385}, "sites": [["Ag", "16b", 0.049, 0.2071, 0], ["S", "8a", 0, 0, 0.3305], ["S", "16b", 0.1077, 0.0624, 0.0461]], "relaxed_in": "r²SCAN+rVV10", "starting_structure": "a calculated one from the Alexandria database"}, "ground_state": {"method": "r²SCAN+rVV10", "program": "dft", "energy_above_hull_meV_per_atom": 113, "magnetic_order": "none"}, "notes_on_the_results": {"notes": ["Every transition is moved up by 0.76 eV, which makes the least direct gap 1.76 eV, as in HSE06. The band gap in HSE06 is 1.71 eV, and without phonons nothing is absorbed between the two.", "The transition across r²SCAN+rVV10's least direct gap, at Γ, is weak: its Kane energy 2|p|²/m is 0.83 eV, as a mean over polarisations (2.5 along a, 0.00 along b and 0.00 along c). No transition at that point up to 3.0 eV higher has a mean Kane energy of 1 eV.", "Some polarisation reaches 1 per μm at 1.76 eV, and at 2.41 eV all of them do, a spread of 0.65 eV. By axis, it is first reached at 1.76 eV along a, 2.23 eV along b and 2.41 eV along c.", "Up to 9 eV, the mean ε₂, smoothed, has peaks of 7.5 at 4.9 eV and 7.0 at 5.7 eV.", "Light of 589 nm lies above the direct gap, so the index there is the real part of a complex one, which we haven't tested and which can change fast with the wavelength. The mean index rises by 0.1468 from 656 to 486 nm, for an Abbe number of 12.8, which doesn't count, since the crystal absorbs at or near those wavelengths.", "Sunlight (AM1.5G) offers 22.1 mA/cm² above the band gap of 1.71 eV, of which a film 500 nm thick on a mirror, with no reflection at its front, absorbs 19.8 by direct transitions. With only the radiative loss of a perfect absorber with that gap, a film's efficiency would be 25.7%."]}, "run_times": {"this_property": ["HSE06 single point with band energies (10 atoms, 81 k-points, bands at 3 k-points): 48 s on 16 vCPUs (AMD EPYC).", "r²SCAN+rVV10 single point with independent-particle optics, 2 runs (10 atoms, 192 k-points): 32 s (1 k-point for the optics, 15 empty bands) and 5.0 min (43 empty bands) on 4 vCPUs (AMD EPYC).", "Together these used 35 vCPU-minutes."]}}